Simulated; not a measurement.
{"formula": "LuScO3", "space_group": "Pnma", "property": "Bader charges", "method": {"name": "r²SCAN, with Bader's analysis of the density", "program": "our DFT code", "known_error": "In our tests on over 100 crystals, our DFT code's and VASP's mean charges of an element differed by 0.01 e in the median, and by about 0.3 e at most, in perchlorates, where our DFT code's match a calculation with all the electrons."}, "notes": ["A Bader charge is not an oxidation state: in a salt it's usually smaller, and in an alloy it also counts how the atoms share the space.", "Our own script averages the atoms' charges, and gives any maximum of the density on a bond between two like atoms of a non-metal or metalloid to those atoms.", "The remaining notes are on the crystal's structure and ground state.", "The gap in r²SCAN is typically 20 to 30% too narrow, by our tests."], "values": {"mean_charges_e": {"Lu": 2.19, "Sc": 2.08, "O": -1.42}, "mean_basin_volumes_Å3": {"Lu": 12.0, "Sc": 8.1, "O": 13.2}}, "structure": {"cell": {"a": 5.647, "b": 7.896, "c": 5.338}, "sites": [["Lu", "4c", 0.0639, 0.25, 0.4772], ["Sc", "4a", 0, 0, 0], ["O", "4c", 0.4362, 0.25, 0.6392], ["O", "8d", 0.1922, 0.5729, 0.6887]], "relaxed_in": "r²SCAN", "starting_structure": "a calculated one from the Materials Project"}, "ground_state": {"method": "r²SCAN", "program": "our DFT code", "energy_above_hull_meV_per_atom": 43, "magnetic_order": "none"}, "run_times": {"this_property": ["Our DFT code, r²SCAN single point with Bader charges (20 atoms, 180 k-points): 28 s on 4 vCPUs (AMD EPYC)."]}}